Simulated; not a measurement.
{"formula": "CuGe2P3", "space_group": "Cc", "property": "orbital make-up of the electronic states", "method": {"name": "r²SCAN, with Löwdin's projections of the states", "program": "our DFT code", "known_error": "In our tests on 61 crystals, our DFT code and VASP agreed within 0.05 eV on a centre and 1 point on a share nine times in ten, but another choice of orbitals often changes a share by 10 to 60% of itself, and typically moves a centre by 0.1 eV, or by 0.3 for an early metal's d and 0.7 for a metal's p."}, "notes": ["Our DFT code projects the states on free atoms' orbitals, made orthogonal by Löwdin's method, and our own script averages over energy, so counts and shares are approximate.", "A shell's centre is the mean energy of the middle 80% of its filled states, over all its element's atoms, and its marks are the means around their 10% and 90% points. Its count includes its share of the bonds, so a formally empty shell has one too.", "Energies are from the valence-band top, and states are counted down to −12 eV, or −17 for Ge 4s, Ge 4p and P 3p. A shell may have gaps between its marks, so its centre is a mean and needn't be a level. Weight in a distant band can pull a mark far out, and the centre too.", "The shares of the highest filled and the lowest empty state are means over any states that are degenerate with them. Those within 0.3 eV can differ, since a flatter band nearby can outweigh that state.", "The rest of the states lies in shells that aren't named, such as most elements' outer s, or in no orbital, as between the atoms. Most metals' empty p shells aren't projected on, so their neighbours' counts and shares take in part of that weight."], "caution": "The crystal's structure or ground state is in some doubt; see the notes after the results.", "values": {"filled_shells": {"Cu 3d": {"electrons_per_atom": 9.7, "centre_eV": -3.38, "lower_mark_eV": -4.7, "upper_mark_eV": -1.8}, "Ge 4s": {"electrons_per_atom": 1.3, "centre_eV": -10.47, "lower_mark_eV": -14.0, "upper_mark_eV": -5.5}, "Ge 4p": {"electrons_per_atom": 2.4, "centre_eV": null, "lower_mark_eV": null, "upper_mark_eV": -2.5}, "P 3p": {"electrons_per_atom": 3.7, "centre_eV": -4.33, "lower_mark_eV": -8.3, "upper_mark_eV": -1.4}}, "shares_within_0.3_eV_of_the_valence_band_top_percent": {"P 3p": 64, "Cu 3d": 21, "Ge 4p": 5, "Ge 4s": 1, "the rest": 9}, "shares_within_0.3_eV_of_the_conduction_band_bottom_percent": {"P 3p": 31, "Ge 4p": 22, "Ge 4s": 22, "Cu 3d": 4, "the rest": 21}, "shares_of_the_highest_filled_state_percent": {"P 3p": 70, "Cu 3d": 19, "Ge 4p": 2, "Ge 4s": 1, "the rest": 8}, "shares_of_the_lowest_empty_state_percent": {"P 3p": 27, "Ge 4s": 25, "Ge 4p": 22, "Cu 3d": 4, "the rest": 23}}, "structure": {"cell": {"a": 6.535, "b": 11.348, "c": 6.549, "beta": 109.2}, "sites": [["Cu", "4a", 0, 0.0843, 0], ["Ge", "4a", 0.0035, 0.2477, 0.4945], ["Ge", "4a", 0.4824, 0.0823, 0.493], ["P", "4a", 0.1103, 0.078, 0.3638], ["P", "4a", 0.1195, 0.2469, 0.8781], ["P", "4a", 0.1354, 0.4179, 0.3748]], "relaxed_in": "r²SCAN", "starting_structure": "a calculated one from the Alexandria database"}, "ground_state": {"method": "r²SCAN", "program": "our DFT code", "energy_above_hull_meV_per_atom": 0, "magnetic_order": "none"}, "notes_on_the_results": {"notes": ["Part of Ge 4p lies far down, among the s bands, which pull its lower mark down to −12.3 eV, and can pull its centre too, which comes out at −5.90 eV, so neither is given as a value.", "The remaining notes are on the crystal's structure and ground state.", "In r²SCAN, a gap as narrow as this crystal's is often half the real one, or less."]}, "run_times": {"this_property": ["Our DFT code, r²SCAN single point with density of states (12 atoms, 180 k-points, 900-point k-mesh for the density of states): 52 s on 16 vCPUs (AMD EPYC)."]}}